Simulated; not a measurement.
{"title": "On bare α-Fe₂O₃(01-12), BCl₃ converts the oxide: one Fe atom leaves with Cl ligands, and the rest of the reagent stays", "sort": "conversion", "process": "A model of a step in thermal atomic layer etching. Materials and reagents are varied systematically, so this pair needn't be a known or workable etch.", "surface": "bare α-Fe₂O₃(01-12). The reacting atom is one of the top Fe atoms, chosen for its low coordination. It starts with 5 O as neighbours.", "notation": "Each energy is that of its equation's right side less the left, so it's negative where energy is released. What isn't in square brackets is a gas.", "series": [{"series": "On oxides, BCl₃ converts the oxide: a metal atom leaves with Cl ligands, and the rest of the reagent stays", "what_changes": "the surface", "here": "bare α-Fe₂O₃(01-12)"}, {"series": "On bare α-Fe₂O₃(01-12), a reagent converts the oxide: one Fe atom leaves with Cl ligands, and the rest of the reagent stays", "what_changes": "the reagent", "here": "BCl₃"}, {"series": "On bare α-Fe₂O₃(01-12), MCl₃ converts the oxide: one Fe atom leaves with Cl ligands, and the rest of the reagent stays", "what_changes": "the central atom M", "here": "B"}], "method": {"slab": "The slab was cut from the crystal, at r²SCAN+rVV10's lattice, as a stoichiometric and nonpolar one whose ending the learned potential PET-MAD chose. Both its sides were relaxed in r²SCAN+rVV10 before its lowest atoms were held. Its ions start in high spin, in an antiferromagnetic order. The searches for lower electronic states keep that order, and no Hubbard U is used. For this record DFT relaxed all but the 50 held atoms of the slab's 150 (Fe₆₀O₉₀), in a periodic cell of 11.36 by 11.91 Å at 86° (1.35 nm²) that is 30 Å high.", "dft": "Plane-wave PAW DFT in our DFT code, with a cutoff of 570 eV (around which the plane waves fade out), the Γ point alone, Gaussian smearing of 0.02 eV and a dipole correction. Each gas is one molecule in a box, at the same cutoff. Structures were converged on r²SCAN+rVV10's own forces, to 0.03 eV/Å unless a doubt says otherwise, by our optimiser, in which a learned potential only chooses the next point. Each energy is then a single point with a search for lower electronic states, magnetic ones included. The values in HSE06-D3(BJ), rev-vdW-DF2, RPBE and ωB97M-V are such single points on r²SCAN+rVV10's structures, and not those methods' own minima or saddles. RPBE has no dispersion term, so can put a state that dispersion binds, as it does a large adsorbed molecule, far too high.", "search": "Each changed surface was searched with the potential PET-MAD-S 1.6, learned from r²SCAN without spin, with D3(BJ) added, in 624 relaxations from random starts, short hot dynamics, ligands placed anew and hops of anions. That potential was shown Ga in place of Fe. The lowest forms were then annealed and ranked again by a second learned potential, for further starts. Only forms in which every ligand is whole and bonded to some metal atom or the new centre, and no other metal atom has moved by over 1.6 Å, were counted. Those counts include a deeper search, from new starts and with more moves of anions, for the surface with 1 B in place of its Fe atom. Molecules' shapes and spins were searched with the learned potential OrbMol-v2. DFT relaxed the lowest one or few of each, and its own lowest is given. A lower form may exist."}, "known_errors": ["This sort of step hasn't been checked against measurements on surfaces.", "A search with twice the effort and another seed led DFT to a form of one of the changed surfaces over 0.1 eV lower in 11 of 46 repeated cases (by up to 1.33 eV). Those repeats were made without any deeper search. On halides, slabs with 1.5 to 2.1 times the atoms changed 12 cases' energies by 0.076 eV on average (2.1% of their mean size), and by at most 0.22. VASP, on the same structures and where it found the same total moments, changed 26 cases' energies by 0.035 eV on average (1.3% of their mean size), and by at most 0.18. A finer k-mesh changed 24 cases' energies by 0.007 eV on average (0.2% of their mean size), and by at most 0.08.", "With two or more ligands on the atom, one search alone can miss a far lower form. ", "Molecules and crystals passed our check of the changes between like cases, against measured or tabulated enthalpies, which include the vibrations that these energies lack. r²SCAN+rVV10's mean errors, with their shares of the enthalpies' mean size, were 0.17 eV (5%) for 19 sublimations of halides, 0.10 eV (9%) for 13 gaseous dimers and adducts, 0.31 eV (33%) for 9 gas reactions that each exchange two to four F for Cl (half of it from InF₃ alone) and 0.33 eV (35%) for 4 reactions that form gaseous acetylacetonates. In the first two groups its values mostly lie above the enthalpies. On r²SCAN+rVV10's structures the four shares were 4, 8, 50 and 52% in HSE06-D3(BJ); 11, 10, 39 and 46% in rev-vdW-DF2; 43, 42, 41 and 53% in RPBE; 4, 5, 35 and 24% in ωB97M-V.", "Energies are electronic ones, extrapolated to no smearing, with no zero-point, thermal or entropy terms and no spin–orbit coupling. They hold for this slab and coverage, and the slab's size wasn't varied for this case.", "These are differences between minima. No barrier was calculated, nor any decomposition of the ligands, and each gas is the one written molecule, though some would condense or form larger ones.", "A conversion counts from the free reagent and the bare surface, so it includes the binding of all that stays. The merely adsorbed reagent may lie far lower, so a negative value doesn't show that the oxide is etched."], "values": [{"quantity": "energy of the conversion", "definition": "[the starting surface] + BCl₃ → [the surface with 1 B in place of its Fe atom] + FeCl₃", "eV": {"r²SCAN+rVV10": -0.17, "HSE06-D3(BJ)": -0.37, "rev-vdW-DF2": -0.13, "RPBE": -0.5}, "agreement": "The 3 methods with dispersion agree on the sign, and span 0.24 eV, or 141% of r²SCAN+rVV10's value. RPBE, without dispersion, has the same sign as r²SCAN+rVV10."}], "notes": ["HSE06-D3(BJ)'s values are less sure, since the program warned of the starting surface and the surface with 1 B in place of its Fe atom (dispersion reference change).", "D3's coefficients for Fe switch near these structures, by a step of about 0.14 eV for each such atom, so HSE06-D3(BJ)'s values, and any that build on them, are less sure."], "states": {"about": "All of these are r²SCAN+rVV10's, unless a key names another method. An atom's number is its place in the cell, and a bonded neighbour is any atom within about 1.3 times the sum of the covalent radii. Atoms' moments are Hirshfeld's. A slab's gap and edges are those of the whole thin slab at its k-points, surface states and underside included, so they aren't the material's own. Where a molecule has no bound empty level, its LUMO is a state of its box. The dipole is the whole cell's, and is positive where its positive end is on top. Numbers differ from state to state. Positions are those of the reacting atom, its ligands and their bonded neighbours, or of the atoms around a vacancy, with the vacuum along +z.", "each": [{"state": "the starting surface", "formula": "Fe₆₀O₉₀", "bonded_neighbours_Å": {"Fe35": "O137 1.84, O134 1.89, O103 1.97, O101 1.98, O102 2.18"}, "bonds_that_tie_it_to_the_surface_Å": {"Fe35": [1.84, 1.89, 1.97, 1.98, 2.18]}, "bader_charges_e": {"Fe35": 1.76}, "moments_muB": {"cell": 0.0, "Fe35": -3.85, "sizes on the other Fe": "3.85 to 3.90"}, "gap_eV": {"r²SCAN+rVV10": 1.35, "HSE06-D3(BJ)": 3.24}, "band_edges_from_the_vacuum_eV": {"r²SCAN+rVV10": {"highest_filled": -5.79, "lowest_empty": -4.45}, "HSE06-D3(BJ)": {"highest_filled": -6.78, "lowest_empty": -3.55}}, "dipole_e_Å": 0.01, "positions_Å": "Fe35 8.18 10.28 15.08; O101 9.91 11.05 14.50; O102 9.13 8.40 14.50; O103 7.46 10.23 13.24; O134 6.82 9.03 15.50; O137 7.30 11.84 15.50"}, {"state": "BCl₃", "formula": "BCl₃", "bonded_neighbours_Å": {"B1": "Cl4 1.74, Cl3 1.74, Cl2 1.74"}, "bader_charges_e": {"B1": 2.12, "Cl4": -0.71}}, {"state": "the surface with 1 B in place of its Fe atom", "formula": "Fe₅₉BO₉₀", "other_starts_relaxed_by_dft_lie_higher_by_eV": [0.18, 0.18, 0.25, 0.3], "bonded_neighbours_Å": {"B150": "O136 1.35, O133 1.37, O102 1.45"}, "bonds_that_tie_it_to_the_surface_Å": {"B150": [1.35, 1.37, 1.45]}, "bader_charges_e": {"B150": 2.4}, "moments_muB": {"cell": 5.0, "B150": 0.03, "sizes on the other Fe": "3.83 to 3.94"}, "gap_eV": {"r²SCAN+rVV10": 1.14, "HSE06-D3(BJ)": 2.94}, "band_edges_from_the_vacuum_eV": {"r²SCAN+rVV10": {"highest_filled": -5.8, "lowest_empty": -4.66}, "HSE06-D3(BJ)": {"highest_filled": -6.77, "lowest_empty": -3.83}}, "dipole_e_Å": -0.13, "positions_Å": "O102 7.45 10.23 13.45; O133 6.84 9.20 15.47; O136 7.27 11.60 15.41; B150 7.32 10.35 14.89"}, {"state": "FeCl₃", "formula": "FeCl₃", "other_starts_relaxed_by_dft_lie_higher_by_eV": [0.0], "bonded_neighbours_Å": {"Fe1": "Cl4 2.12, Cl2 2.12, Cl3 2.12"}, "bader_charges_e": {"Fe1": 1.51, "Cl2": -0.51, "Cl3": -0.51, "Cl4": -0.51}, "moments_muB": {"molecule": 5.0, "Fe1": 3.97, "Cl2": 0.34, "Cl3": 0.34, "Cl4": 0.34}, "homo_lumo_gap_eV": {"r²SCAN+rVV10": 1.75, "HSE06-D3(BJ)": 3.43}, "positions_Å": "Fe1 7.77 7.56 8.32; Cl2 7.30 9.53 8.97; Cl3 6.71 6.70 6.70; Cl4 9.30 6.46 9.30"}]}, "run_times": ["r²SCAN+rVV10 relaxation in our DFT code, with the learned potential PET-MAD choosing the steps, 6 runs (150 atoms): 288 to 1,490 s each on 16 vCPUs (AMD EPYC, Intel Xeon).", "r²SCAN+rVV10 single point in our DFT code, with a search for lower electronic states, 6 runs (150 atoms): 230 to 906 s each on 16 vCPUs (AMD EPYC, Intel Xeon, Intel Xeon 6975P-C).", "search for low forms with the learned potential PET-MAD and D3(BJ), 4 runs (150 to 152 atoms): 2,299 to 9,759 s each on 16 vCPUs (AMD EPYC, Intel Xeon).", "search for low forms with the learned potential PET-MAD and D3(BJ) (150 atoms): 2,858 s on 32 vCPUs (AMD EPYC).", "rev-vdW-DF2 single point in our DFT code, with a search for lower electronic states, 2 runs (150 atoms): 80 to 442 s each on 16 vCPUs (AMD EPYC, Intel Xeon).", "RPBE single point in our DFT code, with a search for lower electronic states, 2 runs (150 atoms): 80 to 232 s each on 16 vCPUs (AMD EPYC, Intel Xeon).", "HSE06-D3(BJ) single point in our DFT code, with a search for lower electronic states (150 atoms): 29 s on one H200.", "ωB97M-V single point in our DFT code, with a search for lower electronic states (150 atoms): 61 s on one H100.", "search for a molecule's low forms with the learned potential OrbMol-v2, 2 runs (4 atoms): 10 to 22 s each on 8 vCPUs (AMD EPYC).", "r²SCAN+rVV10 relaxation of a molecule in our DFT code, with the learned potential OrbMol-v2 choosing the steps, 3 runs (4 atoms): 14 to 149 s each on 16 vCPUs (AMD EPYC, Intel Xeon).", "r²SCAN+rVV10 single point of a molecule in our DFT code, with a search for lower electronic states, 3 runs (4 atoms): 34 to 118 s each on 8 vCPUs (AMD EPYC, Intel Xeon).", "rev-vdW-DF2 single point of a molecule in our DFT code, with a search for lower electronic states, 2 runs (4 atoms): 20 to 64 s each on 8 vCPUs (AMD EPYC, Intel Xeon).", "RPBE single point of a molecule in our DFT code, with a search for lower electronic states, 2 runs (4 atoms): 15 to 37 s each on 8 vCPUs (AMD EPYC, Intel Xeon).", "HSE06-D3(BJ) single point of a molecule in our DFT code, with a search for lower electronic states (4 atoms): 23 s on 8 vCPUs (AMD EPYC).", "ωB97M-V single point of a molecule in our DFT code, with a search for lower electronic states (4 atoms): 93 s on 8 vCPUs (AMD EPYC).", "anneals by molecular dynamics, and relaxations with a learned potential, and not DFT (150 atoms): 105 s on one shared H100.", "HSE06-D3(BJ) single point in our DFT code, with a search for lower electronic states (150 atoms): 27 s on one H100.", "HSE06-D3(BJ) single point of a molecule in our DFT code, with a search for lower electronic states (4 atoms): 10 s on one H100.", "ωB97M-V single point of a molecule in our DFT code, with a search for lower electronic states (4 atoms): 17 s on one H100."]}